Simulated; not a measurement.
{"formula": "TlNpO2(CO3)", "space_group": "P6_3/mmc", "property": "electric field gradients and quadrupole couplings", "method": {"name": "r²SCAN+U (U = 1 eV on Np)", "program": "dft", "known_error": "In our tests on 74 crystals, none a known magnet or with a U, 83 quadrupole couplings lay typically 10% from the measured ones, but small ones can be far off, and in four salts with nearly degenerate d orbitals Fe's Mössbauer splittings were mostly 1.6 to 3 times too large."}, "notes": ["The gradients are for atoms at rest. Vzz is the tensor's principal value of largest size. A coupling is the size of eQVzz/h, for the isotope's tabulated quadrupole moment Q (Stone, IAEA, INDC(NDS)-0833, 2021). A site's number counts its element's sites in the structure's order.", "Spin–orbit coupling is left out, which can move the gradients at and beside Tl and Np. In our tests it moved some heavy elements' by next to nothing, and Bi's in Bi₂Se₃ by over half.", "We haven't compared a gradient at Tl with measurement, so the known error doesn't cover it.", "The gradients are those of the magnetic state, whose order, uneven filling of the orbitals or slight distortion can give a site a gradient or an asymmetry that the structure's symmetry forbids. Where it makes a site's atoms differ, the largest is given. An NQR line leaves out the hyperfine field of that order, which would split it.", "The remaining notes are on the crystal's structure and ground state.", "The ground state's moments on neptunium are the spins alone, without the orbital moments that spin–orbit coupling brings. The real moments on neptunium, and their order, may be quite different, or they may vanish.", "r²SCAN+U can choose the wrong magnetic order, or give one to a crystal that really has none."], "caution": "The crystal's structure or ground state is in some doubt; see the notes after the results.", "structure": {"cell": {"a": 5.126, "c": 10.746}, "sites": [["Tl", "2a", 0, 0, 0], ["Np", "2c", "1/3", "2/3", 0.25], ["C", "2d", "1/3", "2/3", 0.75], ["O", "4f", "1/3", "2/3", 0.0806], ["O", "6h", 0.8113, 0.6226, 0.25]], "relaxed_in": "r²SCAN+U (U = 1 eV on Np)", "starting_structure": "a guess, made by putting other elements into another crystal's structure, and relaxing or resizing it with learned potentials"}, "values": {"sites": {"Tl": {"Vzz_1e21_V_per_m2": 3.87, "asymmetry": 0.04}, "Np": {"Vzz_1e21_V_per_m2": null}, "C": {"Vzz_1e21_V_per_m2": 2.8, "asymmetry": 0.01}, "O1": {"Vzz_1e21_V_per_m2": 1.77, "asymmetry": 0.13, "Vzz_axis": "towards a neighbouring Np", "isotope": "17O", "quadrupole_coupling_size_MHz": 1.09, "highest_NQR_line_MHz": 0.327}, "O2": {"Vzz_1e21_V_per_m2": 10.2, "asymmetry": 0.52, "Vzz_axis": "at right angles to c (towards a neighbouring C)", "isotope": "17O", "quadrupole_coupling_size_MHz": 6.32, "highest_NQR_line_MHz": 1.81}}}, "ground_state": {"method": "r²SCAN+U", "program": "dft", "energy_above_hull_meV_per_atom": 0, "magnetic_order": "antiferromagnetic", "kind_of_order_is_decided_in_this_method": false}, "notes_on_the_results": {"notes": ["In 10²¹ V/m², Vzz comes out as +58.9 (asymmetry 0.04) at Np. That isn't given as a value, since the f shell may be partly filled, and this calculation can't be relied on for which of its orbitals are filled.", "By Löwdin's projections, O1's p orbital along the axis of Vzz holds 1.47 electrons, and the two across it 1.56 each on average; O2's p orbital along the axis of Vzz holds 1.43 electrons, and the two across it 1.68 each on average. These counts move charge from anions to cations, so they compare only between sites with like neighbours, and to about 0.03 electron. In our tests such counts followed large changes of a gradient, but not always those of about 10%.", "The remaining notes are on the crystal's structure and ground state.", "The magnetic order is undecided, since the lowest states are too close to rank with confidence.", "An order of the f orbitals shifts atoms by up to 0.06 Å, which is averaged out in the structure that is given.", "The electrons with a U may settle in several states, and this is the lowest that a search found in this cell."]}, "run_times": {"this_property": ["r²SCAN+U single point with electric field gradients (16 atoms, 180 k-points, spin-polarised): 59 s on 16 vCPUs (Intel Xeon).", "r²SCAN+U single point (16 atoms, 180 k-points, spin-polarised): 72 s on 16 vCPUs (Intel Xeon).", "Together these used 35 vCPU-minutes."]}}